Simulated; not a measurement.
{"formula": "Zr4Ru2N", "space_group": "Fd-3m", "property": "Bader charges", "method": {"name": "r²SCAN, with Bader's analysis of the density", "program": "our DFT code", "known_error": "In our tests on over 100 crystals, our DFT code's and VASP's mean charges of an element differed by 0.01 e in the median, and by about 0.3 e at most, in perchlorates, where our DFT code's match a calculation with all the electrons."}, "notes": ["Sites are numbered by element in the order of the structure's list, and are given only where an element's atoms differ by 0.05 e or more.", "A Bader charge is not an oxidation state: in a salt it's usually smaller, and in an alloy it also counts how the atoms share the space.", "Our own script averages the atoms' charges, and gives any maximum of the density on a bond between two like atoms of a non-metal or metalloid to those atoms.", "Electrons between the atoms, as in an electride, count as an atom's unless the density has a maximum there."], "values": {"mean_charges_e": {"Zr": 1.47, "Ru": -1.99, "N": -1.89}, "charges_of_unlike_sites_e": {"Zr1": 1.26, "Zr2": 1.54}, "mean_basin_volumes_Å3": {"Zr": 14.2, "Ru": 24.5, "N": 12.4}}, "structure": {"origin_choice": 2, "cell": {"a": 12.362}, "sites": [["Zr", "16c", 0, 0, 0], ["Zr", "48f", 0.4409, 0.125, 0.125], ["Ru", "32e", 0.2119, 0.2119, 0.2119], ["N", "16d", 0.5, 0.5, 0.5]], "relaxed_in": "r²SCAN", "starting_structure": "a calculated one from the Materials Project"}, "ground_state": {"method": "r²SCAN", "program": "our DFT code", "energy_above_hull_meV_per_atom": 64, "magnetic_order": "none"}, "run_times": {"this_property": ["Our DFT code, r²SCAN single point with Bader charges (28 atoms, 6×6×6 k-mesh): 27 s on 16 vCPUs (AMD EPYC)."]}}